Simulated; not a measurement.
{"formula": "Sr3Ga3Ge2TaO14", "space_group": "P321", "property": "phonon spectrum", "method": {"name": "harmonic phonons by finite displacements in r²SCAN", "program": "The DFT code for the forces and phonopy 4.13 for the interpolation, with our own scripts for the force constants and sums", "known_error": "In our tests of r²SCAN on insulators without moments, the highest optical frequency at Γ, without any longitudinal shift, was typically 1.3% from the measured one (91 crystals) and the entropy at 298 K 1.2% (62), with nine in ten within about 6 and 4%, but one soft polar mode was 30% too low."}, "notes": ["The force constants are from frozen waves at 6 distinct wavevectors, on a superlattice that is at least 16 Å across.", "The LO–TO splitting is from Born charges and ε∞ found by perturbation theory with r²SCAN.", "The optical frequencies at Γ are without the shift of the longitudinal modes.", "The sums over the modes are given whether or not the crystal survives to each temperature, and leave out anharmonicity and thermal expansion.", "An instability between the calculated wavevectors could be missed, as could a weak one to a uniform strain.", "The Debye temperature is that of a Debye spectrum with the same mean frequency, and can lie far from the usual one, which rests on the sound waves.", "The dispersion's lines are in the reciprocal axes of the conventional cell, and run from Γ up to the wave that doubles the primitive cell. A point with * is interpolated, which is least sure for the lowest branches, and can make a real mode imaginary. At ζ = 0 the longitudinal modes have their shift for that direction.", "The values leave out spin–orbit coupling.", "The remaining notes are on the crystal's structure and ground state.", "In a wide-gap oxide of Ti, V, Nb, Ta, Mo or W, the gap in r²SCAN is typically 0 to 15% below the measured edge of absorption, by our tests."], "structure": {"cell": {"a": 8.395, "c": 5.118}, "sites": [["Sr", "3e", 0.4248, 0, 0], ["Ga", "3f", 0.7516, 0, 0.5], ["Ge", "2d", "1/3", "2/3", 0.4688], ["Ta", "1a", 0, 0, 0], ["O", "2d", "1/3", "2/3", 0.8038], ["O", "6g", 0.0905, 0.2183, 0.7674], ["O", "6g", 0.1589, 0.6951, 0.3204]], "relaxed_in": "r²SCAN", "starting_structure": "a calculated one from the Materials Cloud three-dimensional crystals database, as copied in the data set Massive Atomic Diversity"}, "values": {"has_imaginary_modes": false, "highest_frequency_cm-1": 836, "optical_frequencies_at_gamma_cm-1": [57, 96, 96, 96, 103, 103, 119, 119, 124, 128, 128, 133, 151, 157, 157, 164, 174, 174, 185, 185, 193, 202, 218, 218, 229, 242, 242, 244, 269, 269, 273, 285, 285, 291, 291, 334, 334, 341, 368, 368, 447, 447, 484, 484, 492, 500, 500, 521, 532, 544, 544, 554, 605, 632, 632, 679, 679, 735, 735, 789, 789, 795, 795, 795, 820, 831], "highest_longitudinal_frequency_at_gamma_cm-1": 833, "frequencies_at_zone_boundary_cm-1": {"M": [53, 55, 63, 71, 73, 81, 91, 106, 108, 115, 117, 125, 131, 139, 144, 148, 150, 154, 161, 175, 182, 184, 190, 191, 207, 208, 219, 224, 234, 246, 249, 269, 269, 274, 283, 286, 302, 302, 328, 336, 349, 367, 395, 457, 461, 482, 487, 493, 505, 512, 523, 523, 544, 555, 562, 603, 638, 660, 680, 685, 734, 776, 786, 791, 791, 792, 816, 826, 827], "L": [68, 73, 83, 89, 96, 100, 102, 102, 103, 106, 109, 121, 122, 134, 138, 152, 153, 156, 164, 166, 177, 183, 184, 191, 200, 206, 209, 209, 223, 228, 231, 262, 269, 270, 276, 288, 323, 326, 335, 338, 353, 359, 374, 446, 450, 474, 483, 490, 500, 508, 511, 520, 537, 564, 564, 631, 645, 645, 669, 681, 735, 759, 776, 798, 808, 813, 816, 821, 822], "A": [80, 80, 85, 85, 90, 92, 102, 102, 110, 111, 111, 122, 122, 129, 132, 132, 164, 166, 166, 174, 176, 176, 177, 196, 198, 198, 216, 216, 219, 229, 231, 251, 251, 267, 294, 294, 322, 322, 339, 339, 354, 359, 359, 451, 451, 482, 487, 487, 506, 506, 517, 517, 531, 531, 586, 643, 643, 665, 665, 680, 735, 735, 790, 790, 802, 810, 812, 823, 836]}, "dispersion_cm-1": {"(ζ, 0, 0)": {"ζ = 0": [0, 0, 0, 57, 96, 96, 97, 103, 104, 119, 122, 124, 128, 129, 133, 151, 157, 158, 164, 174, 181, 185, 193, 200, 203, 218, 222, 229, 242, 244, 248, 269, 273, 274, 285, 288, 291, 300, 334, 341, 356, 368, 390, 447, 460, 484, 488, 492, 500, 507, 521, 532, 544, 554, 567, 605, 632, 667, 679, 681, 735, 772, 789, 789, 795, 795, 813, 820, 831], "ζ = 1/4*": [31, 34, 50, 64, 85, 88, 91, 104, 110, 112, 118, 128, 132, 133, 139, 150, 154, 158, 163, 174, 177, 187, 192, 198, 200, 215, 222, 225, 235, 243, 255, 266, 272, 277, 281, 286, 297, 301, 333, 335, 355, 366, 393, 451, 461, 484, 487, 491, 506, 507, 521, 529, 544, 555, 565, 604, 635, 664, 680, 683, 734, 774, 788, 790, 792, 794, 814, 823, 830], "ζ = 1/2": [53, 55, 63, 71, 73, 81, 91, 106, 108, 115, 117, 125, 131, 139, 144, 148, 150, 154, 161, 175, 182, 184, 190, 191, 207, 208, 219, 224, 234, 246, 249, 269, 269, 274, 283, 286, 302, 302, 328, 336, 349, 367, 395, 457, 461, 482, 487, 493, 505, 512, 523, 523, 544, 555, 562, 603, 638, 660, 680, 685, 734, 776, 786, 791, 791, 792, 816, 826, 827]}, "(ζ, ζ, 0)": {"ζ = 0": [0, 0, 0, 57, 96, 96, 97, 103, 104, 119, 122, 124, 128, 129, 133, 151, 157, 158, 164, 174, 181, 185, 193, 200, 203, 218, 222, 229, 242, 244, 248, 269, 273, 274, 285, 288, 291, 300, 334, 341, 356, 368, 390, 447, 460, 484, 488, 492, 500, 507, 521, 532, 544, 554, 567, 605, 632, 667, 679, 681, 735, 772, 789, 789, 795, 795, 813, 820, 831], "ζ = 1/3*": [44, 44, 59, 78, 84, 84, 102, 102, 106, 122, 122, 122, 126, 138, 138, 148, 149, 156, 156, 177, 177, 180, 190, 190, 214, 214, 224, 224, 226, 250, 256, 256, 270, 272, 283, 283, 303, 303, 331, 334, 357, 357, 397, 460, 460, 481, 491, 491, 504, 515, 522, 522, 553, 553, 555, 603, 648, 648, 684, 684, 732, 781, 781, 791, 791, 791, 816, 827, 827], "ζ = 1/2": [53, 55, 63, 71, 73, 81, 91, 106, 108, 115, 117, 125, 131, 139, 144, 148, 150, 154, 161, 175, 182, 184, 190, 191, 207, 208, 219, 224, 234, 246, 249, 269, 269, 274, 283, 286, 302, 302, 328, 336, 349, 367, 395, 457, 461, 482, 487, 493, 505, 512, 523, 523, 544, 555, 562, 603, 638, 660, 680, 685, 734, 776, 786, 791, 791, 792, 816, 826, 827]}, "(0, 0, ζ)": {"ζ = 0": [0, 0, 0, 72, 96, 96, 99, 103, 103, 119, 119, 124, 128, 128, 135, 157, 157, 164, 174, 174, 174, 185, 185, 193, 215, 218, 218, 229, 242, 242, 246, 269, 269, 285, 285, 291, 291, 303, 334, 334, 341, 368, 368, 447, 447, 484, 484, 500, 500, 506, 521, 544, 544, 554, 555, 632, 632, 679, 679, 697, 735, 735, 789, 795, 795, 795, 818, 831, 833], "ζ = 1/4": [47, 49, 73, 93, 94, 94, 104, 106, 107, 111, 116, 119, 124, 126, 130, 145, 150, 164, 169, 170, 176, 176, 181, 202, 203, 214, 215, 225, 232, 238, 242, 250, 256, 285, 285, 289, 313, 314, 327, 343, 349, 359, 369, 437, 459, 484, 490, 491, 502, 504, 522, 528, 536, 537, 577, 636, 637, 670, 676, 688, 734, 736, 792, 793, 794, 801, 819, 826, 834], "ζ = 1/2": [80, 80, 85, 85, 90, 92, 102, 102, 110, 111, 111, 122, 122, 129, 132, 132, 164, 166, 166, 174, 176, 176, 177, 196, 198, 198, 216, 216, 219, 229, 231, 251, 251, 267, 294, 294, 322, 322, 339, 339, 354, 359, 359, 451, 451, 482, 487, 487, 506, 506, 517, 517, 531, 531, 586, 643, 643, 665, 665, 680, 735, 735, 790, 790, 802, 810, 812, 823, 836]}}, "density_of_states": {"bin_width_cm-1": 50, "percent_of_modes": [1, 9, 13, 12, 9, 8, 6, 4, 1, 6, 7, 3, 3, 4, 2, 5, 6]}, "mean_frequency_cm-1": 360, "mean_frequency_by_element_cm-1": {"Sr": 132, "Ga": 248, "Ge": 300, "Ta": 171, "O": 455}, "debye_temperature_of_the_mean_frequency_K": 691, "widest_gap_cm-1": 40, "branch_groups": [{"branches": 43, "range_cm-1": [0, 397], "kinetic_energy_percent": {"O": 44, "Sr": 21, "Ga": 18, "Ge": 11}}, {"branches": 2, "range_cm-1": [437, 461], "kinetic_energy_percent": {"O": 92}}, {"branches": 10, "range_cm-1": [473, 586], "kinetic_energy_percent": {"O": 84}}, {"branches": 5, "range_cm-1": [603, 697], "kinetic_energy_percent": {"O": 92}}, {"branches": 9, "range_cm-1": [732, 836], "kinetic_energy_percent": {"O": 90}}], "zero_point_energy_meV_per_atom": 66.9, "vibrational_free_energy_meV_per_atom": {"50 K": 67, "100 K": 65, "200 K": 54, "298 K": 36, "600 K": -56, "1000 K": -232}, "vibrational_entropy_J_per_K_mol_atoms": {"50 K": 1.7, "100 K": 6.0, "200 K": 14.3, "298 K": 21.2, "600 K": 36.0, "1000 K": 48.1}, "isochoric_heat_capacity_J_per_K_mol_atoms": {"50 K": 3.7, "100 K": 8.9, "200 K": 15.3, "298 K": 18.9, "600 K": 23.0, "1000 K": 24.2}, "isochoric_specific_heat_at_298_K_J_per_g_K": 0.425, "mean_on_site_force_constant_N_per_m": {"Sr": 106, "Ga": 358, "Ge": 607, "Ta": 491, "O": 245}, "rms_displacement_along_one_axis_at_298_K_Å": {"Sr": 0.087, "Ga": 0.075, "Ge": 0.074, "Ta": 0.07, "O": 0.098}, "rms_displacement_along_one_axis_at_0_K_Å": {"Sr": 0.041, "Ga": 0.038, "Ge": 0.036, "Ta": 0.029, "O": 0.059}, "rms_displacement_by_axis_at_298_K_Å": {"Sr": {"c": 0.085, "perpendicular to c": 0.089}, "Ga": {"c": 0.071, "perpendicular to c": 0.077}, "Ge": {"c": 0.072, "perpendicular to c": 0.075}, "Ta": {"c": 0.062, "perpendicular to c": 0.073}, "O": {"c": 0.089, "perpendicular to c": 0.102}}}, "ground_state": {"method": "r²SCAN", "program": "dft", "energy_above_hull_meV_per_atom": 0, "magnetic_order": "none"}, "notes_on_the_results": {"notes": ["The zone's boundary is listed only where a wave doubles the cell. The softest mode there has 31% of its kinetic energy on Ta, 23% on Sr, 20% on O and 16% on Ga, and moves the atoms mostly perpendicular to c."]}, "run_times": {"this_property": ["r²SCAN single point (23 atoms, 96 k-points): 34 s on 4 vCPUs (AMD EPYC).", "r²SCAN single point, 156 runs: from 9 s (23 atoms, 96 k-points) to 2.0 min (92 atoms, 24 k-points) on 16 vCPUs, summing to 1.8 h.", "r²SCAN DFPT permittivity and Born charges with their ground state (23 atoms, 36 k-points, further k-points of its own for the field's response): 22 s on 16 vCPUs (AMD EPYC).", "phonopy, phonon spectrum and thermal properties from given force constants (23 atoms): 14 s on 4 vCPUs (Intel Xeon).", "phonopy, phonon density of states from given force constants (23 atoms): 5 s on 4 vCPUs (Intel Xeon).", "phonopy, phonon dispersion from given force constants (23 atoms): 2 s on 4 vCPUs (Intel Xeon).", "Together these used 29 vCPU-hours."]}}